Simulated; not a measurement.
{"formula": "Y2InS", "space_group": "R-3m", "property": "orbital make-up of the electronic states", "method": {"name": "r²SCAN+rVV10, with Löwdin's projections of the states", "program": "our DFT code", "known_error": "In our tests on 61 crystals, our DFT code and VASP agreed within 0.05 eV on a centre and 1 point on a share nine times in ten, but another choice of orbitals often changes a share by 10 to 60% of itself, and typically moves a centre by 0.1 eV, or by 0.3 for an early metal's d and 0.7 for a metal's p."}, "notes": ["Our DFT code projects the states on free atoms' orbitals, made orthogonal by Löwdin's method, and our own script averages over energy, so counts and shares are approximate.", "A shell's centre is the mean energy of the middle 80% of its filled states, over all its element's atoms, and its marks are the means around their 10% and 90% points. Its count includes its share of the bonds, so a formally empty shell has one too.", "Energies are from the Fermi level, and states are counted down to −17 eV. A shell may have gaps between its marks, so its centre is a mean and needn't be a level. Weight in a distant band can pull a mark far out, and the centre too.", "Densities of states are of both spins, and are converged to about 5%, except beside narrow peaks and in dips. Those at the Fermi level are averaged over about 0.1 eV, so beside a steep edge they take in its tail.", "The rest of the states lies in shells that aren't named, such as most elements' outer s, or in no orbital, as between the atoms. Most metals' empty p shells aren't projected on, so their neighbours' counts and shares take in part of that weight.", "The d shell of Y is wide enough to take in part of the neighbours' states, so its weight in the filled states and at the Fermi level can be too high.", "These states are calculated without spin–orbit coupling, which would split In 5p."], "values": {"filled_shells": {"Y 4d": {"electrons_per_atom": 2.1, "centre_eV": -2.73, "lower_mark_eV": null, "upper_mark_eV": -0.3}, "In 5s": {"electrons_per_atom": 1.2, "centre_eV": -5.34, "lower_mark_eV": -6.9, "upper_mark_eV": -3.7}, "In 5p": {"electrons_per_atom": 2.2, "centre_eV": -1.65, "lower_mark_eV": -4.7, "upper_mark_eV": -0.5}, "S 3p": {"electrons_per_atom": 4.6, "centre_eV": -5.25, "lower_mark_eV": -6.2, "upper_mark_eV": -4.5}}, "states_at_the_fermi_level_per_eV_per_atom": 0.46, "mean_states_per_eV_per_atom_in_ranges_from_the_fermi_level": {"−1.5 to 0 eV": 0.56, "−0.3 to 0 eV": 0.48, "0 to 0.3 eV": 0.38, "0 to 1.5 eV": 0.49}, "shares_at_the_fermi_level_percent": {"Y 4d": 73, "In 5p": 17, "S 3p": 2, "In 5s": 1, "the rest": 6}, "states_at_the_fermi_level_per_eV_per_atom_of_its_element": {"Y 4d": 0.68, "In 5s": 0.014, "In 5p": 0.32, "S 3p": 0.039}}, "structure": {"cell": {"a": 3.833, "c": 23.349}, "sites": [["Y", "6c", 0, 0, 0.2358], ["In", "3a", 0, 0, 0], ["S", "3b", 0, 0, 0.5]], "relaxed_in": "r²SCAN+rVV10", "starting_structure": "a calculated one from the Alexandria database"}, "ground_state": {"method": "r²SCAN+rVV10", "program": "our DFT code", "energy_above_hull_meV_per_atom": 33, "magnetic_order": "none"}, "notes_on_the_results": {"notes": ["Part of Y 4d lies far down, among the s bands, which pull its lower mark down to −8.3 eV, so that isn't given as a value.", "Within 1.5 eV of the Fermi level the density of states, per eV and atom and averaged over about 0.1 eV, is highest (0.97) at the lower end of that range. Within 1.5 eV of the Fermi level it is lowest (0.26) at +0.40 eV."]}, "run_times": {"this_property": ["Our DFT code, r²SCAN+rVV10 single point with density of states (4 atoms, 11×11×11 k-mesh, 20×20×20 k-mesh for the density of states): 16 s on 16 vCPUs (AMD EPYC)."]}}